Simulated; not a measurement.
{"material": "amorphous Al₅₃Mg₄₇ oxynitride with 9% N", "nominal_atomic_percent": {"Al": 23.98, "Mg": 21.26, "N": 4.93, "O": 49.83}, "how_its_cells_were_made": "The learned potential PET-MAD-S 1.6 cooled 6 melts of about 101 atoms (starting temperature 3300 to 3600 K) at 73 to 230 K/ps, with its pressure corrected to DFT's, to 45% of their starting temperature, and then to 300 K in a few ps. VASP, in r²SCAN+rVV10 without spin, then relaxed each glass's atoms and volume at 0 K. Springs kept the hot anions from pairing. So fast a quench leaves more disorder than a real glass has, and the composition may really crystallise or unmix.", "cell": "Number 5 of 5. One cell's values scatter about the glass's.", "atoms_in_the_cell": {"Al": 25, "Mg": 21, "N": 5, "O": 51}, "structure": {"method": "A learned potential's quench, last relaxed in r²SCAN+rVV10 by our DFT code.", "cubic_cell_side_angstrom": 10.548, "positions_angstrom": {"Al": [[0.37, 7.35, 1.66], [6.39, 8.37, 7.71], [1.24, 4.51, 0.55], [0.2, 9.97, 3.65], [6.64, 2.2, 5.55], [7.37, 3.24, 8.2], [0.49, 1.94, 2.03], [4.42, 3.95, 4.48], [3.52, 6.4, 0.91], [2.48, 9.35, 5.86], [4.01, 8.78, 3.19], [9.29, 6.4, 9.92], [9.99, 1.82, 7.25], [8.99, 3.78, 5.47], [2.19, 9.94, 8.96], [5.61, 3.91, 1.56], [7.07, 1.15, 0.11], [7.89, 2.46, 2.75], [8.93, 7.81, 3.96], [5.14, 10.24, 5.31], [3.74, 2.5, 9.95], [1.43, 4.01, 5.84], [8.4, 6.52, 6.59], [3.32, 6.45, 5.45], [10.29, 0.61, 9.91]], "Mg": [[5.6, 5.23, 6.7], [6.04, 5.98, 9.64], [3.12, 4.8, 8.46], [2.2, 9.98, 1.3], [1.85, 2.46, 8.26], [3.53, 7.57, 8.54], [6.01, 7.2, 4.65], [8.73, 3.69, 0.54], [8.3, 5.43, 3.21], [4.93, 1.4, 2.53], [7.15, 9.83, 2.78], [1.12, 7.5, 4.38], [4.85, 1.13, 7.99], [10.22, 4.45, 8.37], [2.11, 1.54, 4.92], [7.54, 0.21, 8.09], [5.06, 9.3, 10.5], [6.42, 7.12, 1.54], [8.19, 8.78, 10.36], [0.86, 4.95, 3.35], [9.78, 9.19, 7.18]], "N": [[3.16, 8.11, 4.71], [8.94, 3.34, 7.2], [10.17, 4.88, 10.37], [10.13, 6.63, 3.17], [7.36, 4.07, 2.07]], "O": [[4.98, 2.47, 0.61], [7.57, 2.67, 9.86], [4.3, 7.66, 1.87], [1.45, 4.36, 7.55], [6.67, 9.02, 1.08], [3.76, 10.36, 2.43], [5.85, 1.06, 4.51], [3.02, 9.1, 10.26], [8.22, 5.34, 5.26], [8.07, 2.54, 4.53], [0.02, 2.04, 8.94], [6.9, 1.14, 1.96], [0.86, 0.76, 0.75], [0.02, 3.87, 4.75], [9.05, 9.51, 3.44], [5.4, 7.84, 9.06], [3.01, 0.98, 9.09], [6.63, 7.04, 6.54], [1.04, 2.03, 6.46], [5.61, 9.06, 4.05], [0.9, 1.0, 3.46], [9.35, 2.24, 1.83], [2.35, 3.56, 10.12], [4.1, 3.04, 8.31], [7.39, 7.19, 3.3], [3.84, 6.14, 7.11], [7.64, 6.66, 10.52], [1.09, 8.81, 2.5], [5.68, 3.62, 5.63], [5.93, 0.33, 9.55], [1.81, 6.08, 1.5], [6.55, 4.76, 8.28], [7.97, 8.82, 8.31], [5.12, 5.48, 0.88], [0.8, 9.4, 5.25], [9.08, 0.41, 6.93], [2.86, 3.35, 5.01], [1.77, 5.73, 5.05], [0.44, 9.91, 8.85], [9.17, 7.85, 5.73], [2.62, 8.97, 7.54], [6.62, 1.83, 7.29], [8.58, 0.22, 10.2], [9.29, 6.27, 8.1], [4.69, 5.72, 4.6], [3.2, 6.19, 9.78], [3.46, 0.25, 5.59], [4.67, 3.31, 2.93], [1.2, 3.54, 2.04], [10.0, 7.8, 0.24], [5.72, 9.81, 6.91]]}}, "density": {"method": "The volume that VASP's r²SCAN+rVV10 gave after the learned potential's quench.", "known_error": "It was 4% from the measured density (root mean square) in 45 oxide glasses and dense films.", "g_per_cm3": 2.93}, "thermal_conductivity": {"method": "Calculated by the harmonic theory of Allen and Feldman, in r²SCAN+rVV10 without spin, by our plane-wave PAW DFT code. That relaxed the cell's atoms again at its volume, to 0.003 eV/Å, and found its force constants by perturbation theory, at 500 eV and Γ. They were interpolated to 4×4×4 wavevectors, with the long-ranged forces of the Born charges. A mode's diffusivity sums its couplings to the others by the heat flux, and we gave that sum's delta function a Gaussian's standard deviation of 1.4 meV, which is four spacings of the lower half of the modes. The modes have Bose–Einstein statistics, and the structure is frozen at every temperature. Anharmonicity, the long free paths of sound waves, any electrons' heat and a film's interfaces are left out.", "known_error": "It usually reads low, and it failed its check on films. For about 55 bulk oxide glasses at room temperature, it gave a median 0.8 of the measured value, and 0.65 to 1.1 for eight in ten. About a quarter of those were measured as diffusivities, which we multiplied by our own heat capacities. For 19 oxide and nitride films the median was 0.8 too, but that range was 0.5 to 1.6, and it predicted the changes between one laboratory's films no better than assuming none. In–Zn and In–Ga–Zn oxides read 0.45 to 0.75, and no oxide of Hf or Zr could be checked. Other temperatures are nearly unchecked, and the cold values can be much lower still, as Si₃N₄'s was at 100 K.", "at_300_k_w_per_m_k": 1.47, "along_x_y_and_z_at_300_k_w_per_m_k": [1.37, 1.57, 1.48], "by_temperature_w_per_m_k": {"100 K": 0.602, "150 K": 0.94, "200 K": 1.18, "250 K": 1.35, "300 K": 1.47, "400 K": 1.62, "500 K": 1.71, "600 K": 1.76}}, "dielectric_response": {"method": "Perturbation theory in r²SCAN+rVV10 by our DFT code, on a shifted 2×2×2 mesh, with the ions' part from the harmonic modes at Γ. One soft mode can dominate that part in a cell.", "known_error": "These weren't themselves checked against measurements. In 356 oxide cells both constants were a median 2% above those of a method in VASP, whose static constant erred by about 25% against measured oxides. That one was 1.6 to 1.8 times too high for five of nine films with much La or Zr, and only 0.4 to 0.6 of the four highest measured constants, those of Nb₂O₅, SrTa₂O₆, LaLuO₃ and a bismuth borate.", "electronic_dielectric_constant": 2.89, "static_dielectric_constant": 8.32, "mean_born_charges_e": {"Al": 2.55, "Mg": 1.97, "N": -2.1, "O": -1.85}}, "notes_on_the_results": {"remarks": ["1 of the 6 melts showed Bragg peaks at first, and ended amorphous only when cooled again, faster.", "One melt gave no relaxation. The relaxation stalled."]}, "run_times": ["r²SCAN+rVV10 relaxation, perturbation theory with a field and Allen–Feldman sums in our DFT code (102 atoms): 422 s on 16 vCPUs (AMD EPYC)."]}